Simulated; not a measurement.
{"formula": "Ba4SrO5", "space_group": "I4/m", "property": "band gap", "method": {"name": "HSE06, without phonons or spin–orbit coupling, but for the values that name the coupling", "program": "dft", "known_error": "In our tests on 150 semiconductors to which it gave 1 to 4 eV, HSE06 missed the measured gap by 0.3 eV on average, and was up to about 1 eV too narrow in ionic ones."}, "notes": ["Coordinates of k are in the reciprocal axes of the conventional cell."], "structure": {"cell": {"a": 8.649, "c": 5.473}, "sites": [["Ba", "8h", 0.2024, 0.3984, 0], ["Sr", "2a", 0, 0, 0], ["O", "2b", 0, 0, 0.5], ["O", "8h", 0.0953, 0.7137, 0]], "relaxed_in": "r²SCAN", "starting_structure": "a calculated one from the Alexandria database"}, "values": {"band_gap_eV": 3.49, "gap_type": "direct", "valence_top_at": "zone-boundary point k = (1, 0, 0)", "conduction_bottom_at": "zone-boundary point k = (1, 0, 0)", "least_direct_gap_eV": 3.49, "band_gap_with_spin_orbit_eV": 3.46}, "ground_state": {"method": "r²SCAN", "program": "dft", "energy_above_hull_meV_per_atom": 15, "band_gap_eV": 2.53, "magnetic_order": "none"}, "notes_on_the_results": {"notes": ["The gap with spin–orbit coupling is HSE06's, less the 0.03 eV that the coupling takes from the gap in r²SCAN on this structure."]}, "run_times": {"this_property": ["HSE06 single point with band energies (10 atoms, 45 k-points, bands at 2 k-points): 42 s on 16 vCPUs (AMD EPYC).", "r²SCAN+SOC single point with band energies (10 atoms, 45 k-points, with a search for the band edges): 44 s on 16 vCPUs (AMD EPYC).", "Together these used 23 vCPU-minutes.", "Of these, the runs added for a study of the band edges with spin–orbit coupling used 12 vCPU-minutes."]}}